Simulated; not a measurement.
{"formula": "La3CuSnSe7", "space_group": "P6_3", "property": "surface energy and band edges", "of": {"face": "(1 0 -1 2)", "terminations": ["Se, with Sn at 0.24 Å, Se at 0.51 Å and La at 0.66 Å beneath it as cut", "La, with 2 Se at 0.17 Å beneath it as cut"]}, "method": {"name": "r²SCAN+rVV10 on a slab, with HSE06 for the band edges that are marked so", "program": "dft", "known_error": "We haven't tested such a face's values against measurement."}, "notes": ["The cut breaks 11.9 La–Se (3.07 to 3.45 Å) and 1.4 Sn–Se (2.49 to 2.54 Å) bonds per nm², for the two new faces together.", "The slab's two sides differ, so its energy and stress are their means, and any pair of numbers is in the order of the terminations.", "The slab is bare and stoichiometric. A learned potential (PET-OMat) chose its cut and starting positions, from which r²SCAN+rVV10 relaxed it, with its middle held. A reconstruction may have been missed.", "The values leave out spin–orbit coupling.", "The remaining notes are on the crystal's structure and ground state.", "r²SCAN+rVV10 puts Cu's and Ag's filled d levels too high, so such a compound's gap is typically 0.6 to 1.1 eV too narrow, and can close."], "caution": "Some of these results are doubtful; see the notes after them.", "structure": {"cell": {"a": 10.719, "c": 6.313}, "sites": [["La", "6c", 0.1372, 0.3561, 0], ["Cu", "2a", 0, 0, 0.4624], ["Sn", "2b", "1/3", "2/3", 0.5805], ["Se", "2b", "1/3", "2/3", 0.1865], ["Se", "6c", 0.0858, 0.5702, 0.7452], ["Se", "6c", 0.099, 0.2532, 0.475]], "relaxed_in": "r²SCAN+rVV10", "starting_structure": "a calculated one from the Materials Project", "slab": {"atoms": 144, "thickness_A": 17.9, "surface_cell": {"a": 10.72, "b": 19.61, "gamma": 90.0}}}, "values": {"mean_surface_energy_J_per_m2": 0.69, "ionisation_energy_eV": null, "electron_affinity_eV": null, "mean_tensile_surface_stress_averaged_over_directions_N_per_m": 0.5, "outer_atoms_move_out_from_slab_middle_A": [{"Se": 0.0}, {"La": -0.45}]}, "ground_state": {"method": "r²SCAN+rVV10", "program": "dft", "energy_above_hull_meV_per_atom": 0, "magnetic_order": "none"}, "notes_on_the_results": {"notes": ["Once relaxed, the slab seems to have an electric field inside, which tilts its levels from one face to the other. So its levels are unreliable, and aren't given as values.", "Relaxing forms new Se–Se bonds of 2.39 Å.", "It moves Se atoms by up to 1.4 Å, so the values are of a face that has rearranged, and may no longer end as it was cut.", "Another cut of this face, which the learned potential puts about as low or lower, wasn't calculated to the end or failed a check."]}, "run_times": {"this_property": ["The learned potential PET-OMat, first guess at the structure, which DFT may not use (24 atoms): 9 s on 4 vCPUs (AMD EPYC).", "The learned potential PET-OMat, screening and relaxations of candidate slabs, 4 runs (at most 128 atoms): from 1.7 min (1 face) to 11 min (14 faces) on 16 vCPUs, summing to 16 min.", "r²SCAN+rVV10 relaxation in a fixed cell, 11 runs (cell with vacuum): from 39 s (48 atoms, 4 k-points, 5 steps) to 13 min (144 atoms, 6 k-points, 8 steps) on 16 vCPUs (AMD EPYC), summing to 39 min.", "r²SCAN+rVV10 single point, 31 runs: from 20 s (48 atoms, 4 k-points, cell with vacuum) to 6.2 min (72 atoms, 30 k-points, cell with vacuum) on 16 vCPUs (AMD EPYC), summing to 68 min.", "r²SCAN+rVV10 single point, 3 runs (24 atoms): from 23 s (16 k-points) to 50 s (20 k-points) on 4 vCPUs (AMD EPYC), summing to 1.9 min.", "r²SCAN+rVV10 single point, 3 runs (144 atoms, 18 k-points, cell with vacuum): 6.4 to 16 min each on 32 vCPUs, summing to 35 min.", "r²SCAN+rVV10 single point with band energies, 4 runs (cell with vacuum): from 2.4 min (72 atoms, 8 k-points, bands at 14 k-points) to 14 min (144 atoms, 6 k-points, bands at 10 k-points) on 16 vCPUs (AMD EPYC), summing to 32 min.", "r²SCAN+rVV10 single point with band energies, 2 runs (24 atoms, bands at 1 k-point): 24 s (16 k-points) and 41 s (36 k-points) on 4 vCPUs (AMD EPYC).", "HSE06 single point with band energies (24 atoms, 36 k-points, bands at 3 k-points): 91 s on 32 vCPUs (AMD EPYC).", "HSE06 single point, 4 runs (cell with vacuum): from 2.1 min (48 atoms, 4 k-points) to 8.4 min (96 atoms, 2 k-points) on 16 vCPUs (AMD EPYC), summing to 16 min.", "Together these used 65 vCPU-hours.", "These runs were for 8 cuts of its faces together."]}}